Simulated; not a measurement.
{"material": "amorphous Zn₁₉Te₈₁ oxide", "nominal_atomic_percent": {"O": 64.41, "Te": 28.83, "Zn": 6.76}, "how_its_cells_were_made": "The learned potential PET-MAD-S 1.6 cooled 6 melts of about 101 atoms (starting temperature 2500 to 3000 K) at 55 to 67 K/ps, with its pressure corrected to DFT's, to 45% of their starting temperature, and then to 300 K in a few ps. VASP, in r²SCAN+rVV10 without spin, then relaxed each glass's atoms and volume at 0 K. Springs kept the hot anions from pairing. So fast a quench leaves more disorder than a real glass has, and the composition may really crystallise or unmix.", "cell": "Number 5 of 6. One cell's values scatter about the glass's.", "atoms_in_the_cell": {"O": 65, "Te": 29, "Zn": 7}, "structure": {"method": "A learned potential's quench, last relaxed in r²SCAN+rVV10 by our DFT code.", "cubic_cell_side_angstrom": 11.65, "positions_angstrom": {"O": [[8.88, 4.06, 2.52], [4.73, 3.38, 6.23], [10.77, 1.58, 4.14], [2.06, 7.65, 10.86], [9.06, 1.47, 6.37], [0.25, 1.24, 11.34], [7.68, 8.95, 7.05], [10.18, 7.92, 7.26], [5.16, 0.67, 5.64], [1.03, 11.53, 9.28], [7.57, 11.15, 0.99], [2.72, 5.71, 4.72], [0.09, 10.71, 3.01], [5.7, 6.22, 2.85], [5.16, 6.19, 5.48], [4.75, 1.61, 8.42], [4.63, 8.01, 10.62], [11.14, 9.58, 9.2], [4.6, 11.59, 2.91], [2.57, 0.42, 7.25], [9.73, 6.37, 0.72], [2.81, 1.58, 1.52], [9.62, 2.54, 9.06], [6.76, 3.56, 8.99], [3.17, 5.15, 10.78], [9.89, 0.3, 10.18], [11.51, 3.51, 1.46], [4.63, 10.57, 9.36], [7.63, 2.26, 0.31], [1.5, 3.42, 5.71], [5.2, 3.5, 11.63], [1.58, 5.29, 8.24], [3.08, 10.16, 0.08], [10.76, 5.52, 8.4], [8.87, 8.89, 2.5], [4.73, 8.9, 2.0], [4.86, 5.94, 8.3], [10.73, 6.53, 3.16], [9.47, 9.1, 11.52], [7.02, 9.85, 10.51], [10.62, 8.66, 4.55], [2.17, 2.8, 8.64], [7.16, 0.11, 8.56], [7.81, 11.52, 3.79], [3.16, 7.48, 6.95], [0.2, 6.26, 5.97], [5.87, 5.71, 10.52], [9.73, 10.77, 7.43], [8.17, 7.15, 4.96], [6.22, 9.21, 4.65], [2.12, 8.05, 1.83], [7.65, 7.32, 10.82], [9.87, 4.54, 5.17], [6.15, 3.39, 2.48], [8.89, 4.86, 10.28], [7.13, 4.56, 4.82], [0.04, 0.52, 6.43], [7.69, 6.23, 8.36], [0.08, 3.66, 10.24], [1.38, 9.4, 6.43], [3.35, 8.8, 4.36], [2.1, 0.85, 4.07], [1.47, 5.6, 1.09], [9.89, 0.64, 1.71], [2.19, 3.74, 2.92]], "Te": [[11.45, 10.91, 10.65], [3.75, 5.62, 6.63], [8.08, 8.97, 5.12], [4.67, 4.33, 9.93], [0.04, 0.83, 2.59], [8.66, 3.48, 4.3], [8.34, 4.38, 8.47], [9.46, 6.75, 10.62], [3.65, 1.56, 3.19], [9.18, 9.18, 8.3], [3.24, 9.15, 10.12], [7.81, 9.18, 0.71], [5.79, 1.97, 6.83], [6.21, 7.16, 9.27], [1.7, 3.61, 1.04], [0.28, 6.9, 7.72], [1.17, 4.72, 4.43], [10.34, 2.32, 10.89], [10.09, 0.2, 5.48], [6.92, 3.91, 0.82], [5.41, 4.76, 3.96], [6.17, 11.47, 10.11], [2.9, 1.07, 8.95], [2.99, 6.66, 0.56], [3.2, 9.26, 6.17], [10.76, 8.42, 2.73], [3.07, 9.69, 2.1], [0.42, 3.79, 8.33], [8.04, 0.88, 2.19]], "Zn": [[8.94, 0.86, 8.3], [10.04, 6.57, 5.06], [0.5, 10.65, 7.6], [5.92, 11.14, 4.29], [1.66, 1.48, 5.85], [10.45, 5.08, 1.94], [5.16, 7.89, 3.66]]}}, "density": {"method": "The volume that VASP's r²SCAN+rVV10 gave after the learned potential's quench.", "known_error": "It was 4% from the measured density (root mean square) in 45 oxide glasses and dense films.", "g_per_cm3": 5.46}, "thermal_conductivity": {"method": "Calculated by the harmonic theory of Allen and Feldman, in r²SCAN+rVV10 without spin, by our plane-wave PAW DFT code. That relaxed the cell's atoms again at its volume, to 0.003 eV/Å, and found its force constants by perturbation theory, at 500 eV and Γ. They were interpolated to 4×4×4 wavevectors, with the long-ranged forces of the Born charges. A mode's diffusivity sums its couplings to the others by the heat flux, and we gave that sum's delta function a Gaussian's standard deviation of 0.88 meV, which is four spacings of the lower half of the modes. The modes have Bose–Einstein statistics, and the structure is frozen at every temperature. Anharmonicity, the long free paths of sound waves, any electrons' heat and a film's interfaces are left out.", "known_error": "It usually reads low, and it failed its check on films. For about 55 bulk oxide glasses at room temperature, it gave a median 0.8 of the measured value, and 0.65 to 1.1 for eight in ten. About a quarter of those were measured as diffusivities, which we multiplied by our own heat capacities. For 19 oxide and nitride films the median was 0.8 too, but that range was 0.5 to 1.6, and it predicted the changes between one laboratory's films no better than assuming none. In–Zn and In–Ga–Zn oxides read 0.45 to 0.75, and no oxide of Hf or Zr could be checked. Other temperatures are nearly unchecked, and the cold values can be much lower still, as Si₃N₄'s was at 100 K.", "cautions": ["Some of these results are doubtful; see the notes after them."], "at_300_k_w_per_m_k": 0.473, "along_x_y_and_z_at_300_k_w_per_m_k": [0.454, 0.531, 0.434], "by_temperature_w_per_m_k": {"100 K": 0.293, "150 K": 0.363, "200 K": 0.411, "250 K": 0.447, "300 K": 0.473, "400 K": 0.506, "500 K": 0.525, "600 K": 0.537}, "notes_on_the_results": {"cautions": ["In this cell, some interpolated modes away from Γ are imaginary, and are left out."]}}, "dielectric_response": {"method": "Perturbation theory in r²SCAN+rVV10 by our DFT code, on a shifted 2×2×2 mesh, with the ions' part from the harmonic modes at Γ. One soft mode can dominate that part in a cell.", "known_error": "These weren't themselves checked against measurements. In 356 oxide cells both constants were a median 2% above those of a method in VASP, whose static constant erred by about 25% against measured oxides. That one was 1.6 to 1.8 times too high for five of nine films with much La or Zr, and only 0.4 to 0.6 of the four highest measured constants, those of Nb₂O₅, SrTa₂O₆, LaLuO₃ and a bismuth borate.", "electronic_dielectric_constant": 4.38, "static_dielectric_constant": 27.2, "mean_born_charges_e": {"O": -2.1, "Te": 4.14, "Zn": 2.33}}, "run_times": ["r²SCAN+rVV10 relaxation, perturbation theory with a field and Allen–Feldman sums in our DFT code (101 atoms): 752 s on 16 vCPUs (AMD EPYC)."]}